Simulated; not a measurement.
{"formula": "GdBiF6", "space_group": "Amm2", "property": "magnetic ordering temperature, exchange couplings and magnons", "method": {"name": "r²SCAN fit to collinear orders' energies, with a classical Monte Carlo", "program": "The DFT code and UppASD 6.0.2", "known_error": "Our tests had too few crystals with such spins to give its error."}, "notes": ["These values belong to the calculated collinear order, which may well not be the real one, and another order would have others.", "The couplings are from the energies of collinear orders, with the relaxed crystal held. 16 runs were made, in cells of up to 32 atoms. The k-meshes have 24 to 54 points.", "The Curie–Weiss temperature is much rougher than an ordering temperature, and can have the wrong sign where couplings compete.", "A coupling's neighbours are the number of such pairs that an atom of its first site has, on average.", "With the same couplings, quantum spins S would have mean-field and Curie–Weiss temperatures (S + 1)/S times as large as these classical ones.", "The model leaves out the spins' dipolar energy, which matters where they order at a few kelvin.", "The values leave out spin–orbit coupling.", "The remaining notes are on the crystal's structure and ground state.", "Without spin–orbit coupling, the gap in r²SCAN of a compound of Pb, Bi or Po can be far wider than the real one, as it is in PbTe and Bi₂Te₃.", "With spin–orbit coupling a gap in r²SCAN is usually too narrow, so it needn't be nearer the real one than the gap without.", "r²SCAN can choose the wrong magnetic order, or give one to a crystal that really has none."], "caution": "Some of these results are doubtful; see the notes after them.", "structure": {"cell": {"a": 7.125, "b": 3.736, "c": 7.821}, "sites": [["Gd", "2a", 0, 0, 0], ["Bi", "2b", 0.5, 0, 0.5054], ["F", "2a", 0, 0, 0.2988], ["F", "2b", 0.5, 0, 0.215], ["F", "4c", 0.1765, 0, 0.5939], ["F", "4c", 0.3157, 0, 0.9122]], "relaxed_in": "r²SCAN", "starting_structure": "a calculated one, made by putting other elements into a structure from the Materials Project or the Crystallography Open Database and relaxing it with the learned potential PET-OMat"}, "values": {"curie_temperature_K": 0.47, "mean_field_temperature_K": 1.0, "curie_weiss_temperature_K": 1.0, "model_keeps_the_order": true, "magnon_bandwidth_meV": 0.11, "mean_spins_with_what_they_induce_μB": {"Gd": 7.0}, "chief_couplings": [{"pair": "Gd–Gd", "distance_Å": 3.74, "neighbours": 2, "J_meV": 0.06}, {"pair": "Gd–Gd", "distance_Å": 4.33, "neighbours": 4, "J_meV": 0.03}]}, "ground_state": {"method": "r²SCAN", "program": "dft", "energy_above_hull_meV_per_atom": 22, "magnetic_order": "ferromagnetic", "kind_of_order_is_decided_in_this_method": false}, "notes_on_the_results": {"notes": ["They are fitted to E = −Σ J e·e over pairs of unit vectors, so a positive J favours parallel spins. There are 5 couplings, out to 7.5 Å, which take in those of longer bonds. Of the couplings, 3 are too small to tell from none, and taken as none. The fit misses the energies by 0.00 meV per spin, where those energies span 0.19 meV per spin.", "All of one atom's couplings add up to: Gd +0.26 meV.", "In the model this order is stable against every small turn, so no spiral, canting or other order lies lower.", "In one direction its order has next to no stiffness, since its layers or chains are hardly coupled or since couplings cancel, and a lone layer or chain of such spins never quite orders. So the Monte Carlo's figure is only an estimate: the temperature at which the order spreads across the finite sample that was simulated, or across one of its layers. Whether and where the real crystal orders would depend on its anisotropy and on quantum fluctuations, which are left out.", "The magnons are from linear spin-wave theory without anisotropy, and some spins twist almost freely, at least in one direction, so no stiffness is given for the long waves.", "The remaining notes are on the crystal's structure and ground state.", "The magnetic order is undecided, since the lowest states are too close to rank with confidence."]}, "run_times": {"this_property": ["r²SCAN single point, 8 runs (16 atoms, spin-polarised): from 21 s to 48 s (both of those: 48 k-points) on 4 vCPUs (Intel Xeon), summing to 4.4 min.", "r²SCAN single point, 8 runs (32 atoms, 24 k-points, spin-polarised): 16 to 32 s each on 16 vCPUs (Intel Xeon), summing to 2.6 min.", "UppASD, classical Heisenberg Monte Carlo temperature scan with the model's ground state and spin waves (1 spin and 3 couplings per cell, supercells of some thousands of spins): 21 s on 16 vCPUs (AMD EPYC).", "Together these used 65 vCPU-minutes."]}}